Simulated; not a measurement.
{"formula": "C2H9GaN2", "space_group": "Cc", "property": "Bader charges", "method": {"name": "r²SCAN+rVV10, with Bader's analysis of the density", "program": "our DFT code", "known_error": "In our tests on over 100 crystals, our DFT code's and VASP's mean charges of an element differed by 0.01 e in the median, and by about 0.3 e at most, in perchlorates, where our DFT code's match a calculation with all the electrons."}, "notes": ["Sites are numbered by element in the order of the structure's list, and are given only where an element's atoms differ by 0.05 e or more.", "A Bader charge is not an oxidation state: in a salt it's usually smaller, and in an alloy it also counts how the atoms share the space.", "Our own script averages the atoms' charges, and gives any maximum of the density on a bond between two like atoms of a non-metal or metalloid to those atoms.", "The remaining notes are on the crystal's structure and ground state.", "In a crystal of molecules, the gap in r²SCAN+rVV10 was typically 35 to 45% narrower than by G₀W₀ in our tests."], "structure": {"cell": {"a": 6.629, "b": 19.322, "c": 7.83, "beta": 94.22}, "sites": [["N", "4a", 0, 0.0183, 0], ["N", "4a", 0.0467, 0.0398, 0.3926], ["N", "4a", 0.1616, 0.174, 0.4826], ["N", "4a", 0.1937, 0.2295, 0.3644], ["H", "4a", 0.032, 0.0238, 0.2661], ["H", "4a", 0.077, 0.3277, 0.3046], ["H", "4a", 0.0747, 0.3059, 0.5261], ["H", "4a", 0.103, 0.119, 0.0499], ["H", "4a", 0.1126, 0.093, 0.8315], ["H", "4a", 0.1832, 0.193, 0.6054], ["H", "4a", 0.1906, 0.4959, 0.9957], ["H", "4a", 0.2911, 0.06, 0.9928], ["H", "4a", 0.2564, 0.4168, 0.5393], ["H", "4a", 0.2567, 0.4489, 0.3254], ["H", "4a", 0.2747, 0.3766, 0.0914], ["H", "4a", 0.3074, 0.3437, 0.7547], ["H", "4a", 0.393, 0.0592, 0.6348], ["H", "4a", 0.4213, 0.2974, 0.3054], ["H", "4a", 0.398, 0.2329, 0.8723], ["H", "4a", 0.4429, 0.0889, 0.2969], ["H", "4a", 0.4388, 0.2709, 0.5242], ["H", "4a", 0.5048, 0.2123, 0.3606], ["Ga", "4a", 0.315, 0.085, 0.4542], ["Ga", "4a", 0.3939, 0.3731, 0.9288], ["C", "4a", 0.0534, 0.2857, 0.3942], ["C", "4a", 0.1339, 0.0758, 0.9658], ["C", "4a", 0.2889, 0.4618, 0.4616], ["C", "4a", 0.4017, 0.2538, 0.3911]], "relaxed_in": "r²SCAN+rVV10", "starting_structure": "a measured one from the Crystallography Open Database"}, "values": {"mean_charges_e": {"N": -0.84, "H": -0.03, "Ga": 1.34, "C": 0.31}, "charges_of_unlike_sites_e": {"N1": -0.74, "N2": -0.98, "N3": -0.94, "N4": -0.72, "H1": 0.42, "H2": 0.04, "H3": 0.01, "H4": 0.04, "H5": 0.0, "H6": 0.35, "H7": 0.03, "H8": 0.03, "H9": 0.04, "H10": 0.02, "H11": -0.4, "H12": -0.4, "H13": -0.39, "H14": 0.02, "H15": 0.01, "H16": -0.39, "H17": 0.02, "H18": 0.03}, "mean_basin_volumes_Å3": {"N": 11.4, "H": 7.7, "Ga": 13.8, "C": 9.3}}, "ground_state": {"method": "r²SCAN+rVV10", "program": "our DFT code", "energy_above_hull_meV_per_atom": 270, "magnetic_order": "none"}, "notes_on_the_results": {"notes": ["The remaining notes are on the crystal's structure and ground state.", "Its volume ends 8% smaller than in the measured structure from which it began. The calculation leaves out thermal and zero-point expansion."]}, "run_times": {"this_property": ["Our DFT code, r²SCAN+rVV10 single point with Bader charges (56 atoms, 80 k-points): 35 s on 16 vCPUs (AMD EPYC)."]}}